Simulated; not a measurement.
{"formula": "Sr4V2O4(Se2O5)(SeO3)4", "space_group": "Fdd2", "property": "relaxed structure and ground state", "method": {"name": "vdW-DF-cx", "program": "VASP 6.6.1", "in_general": "The crystal is relaxed with density functional theory in VASP, a plane-wave PAW code, using vdW-DF-cx, a nonlocal van der Waals functional, with spin. DFT starts from a learned potential's guess (PET-MAD or PET-OMat) where that lies near the starting structure, and from the starting structure too where the guess goes far. A few collinear magnetic orders are tried wherever a moment survives, and the relaxation keeps the starting symmetry unless such an order lowers it. All this is at 0 K, for perfectly ordered crystals, without zero-point energy, spin–orbit coupling or a Hubbard U. VASP gives the energies, forces and stresses, and our own optimiser moves the atoms and the cell, with the stress corrected for the finite cutoff."}, "values": {"volume_Å3_per_atom": 14.64, "density_g_per_cm3": 4.34, "formation_energy_eV_per_atom": -1.863, "band_gap_eV": 2.67, "least_direct_gap_eV": 2.67, "magnetic_order": "none"}, "structure": {"cell": {"a": 12.145, "b": 24.992, "c": 12.733}, "sites": [["Sr", "16b", 0.1094, 0.2151, 0], ["Sr", "16b", 0.1217, 0.3804, 0.981], ["V", "16b", 0.1067, 0.1311, 0.257], ["Se", "16b", 0.0998, 0.0599, 0.9629], ["Se", "16b", 0.1082, 0.4522, 0.7259], ["Se", "16b", 0.1218, 0.0278, 0.5039], ["O", "8a", 0, 0, 0.4349], ["O", "16b", 0.0185, 0.426, 0.5374], ["O", "16b", 0.031, 0.4066, 0.8], ["O", "16b", 0.0409, 0.2155, 0.5636], ["O", "16b", 0.0486, 0.052, 0.8376], ["O", "16b", 0.0561, 0.1673, 0.1612], ["O", "16b", 0.0611, 0.0547, 0.6122], ["O", "16b", 0.0659, 0.1559, 0.4013], ["O", "16b", 0.0713, 0.2213, 0.8034], ["O", "16b", 0.0779, 0.3293, 0.4572], ["O", "16b", 0.0865, 0.3705, 0.1952]], "relaxed_in": "vdW-DF-cx", "starting_structure": "a measured one from the Crystallography Open Database", "before_relaxation": {"space_group": "Fdd2", "cell": {"a": 12.158, "b": 25.161, "c": 12.859}, "sites": [["Sr", "16b", 0.1094, 0.2143, 0], ["Sr", "16b", 0.1212, 0.3794, 0.9769], ["V", "16b", 0.1055, 0.1305, 0.2555], ["Se", "16b", 0.098, 0.061, 0.9578], ["Se", "16b", 0.1099, 0.4502, 0.7235], ["Se", "16b", 0.1206, 0.0255, 0.5062], ["O", "8a", 0, 0, 0.4412], ["O", "16b", 0.0166, 0.4251, 0.53], ["O", "16b", 0.0352, 0.4066, 0.7971], ["O", "16b", 0.0388, 0.2139, 0.5562], ["O", "16b", 0.0476, 0.0522, 0.8357], ["O", "16b", 0.0553, 0.1654, 0.1604], ["O", "16b", 0.0653, 0.0527, 0.6126], ["O", "16b", 0.0691, 0.1548, 0.3994], ["O", "16b", 0.0763, 0.2198, 0.8026], ["O", "16b", 0.0809, 0.3288, 0.4579], ["O", "16b", 0.0894, 0.3703, 0.1901]]}}, "measured": ["Measured at an unlisted temperature: a = 12.158 Å, b = 25.161 Å and c = 12.859 Å (Yeon et al., Inorganic Chemistry, 2011; COD 4327890). The relaxed volume is 1.8% smaller. In the measured cell, the relaxed fractional coordinates put every atom within 0.11 Å of its measured place."], "notes_on_the_results": {"notes": ["Relaxed Sr₄V₂O₄(Se₂O₅)(SeO₃)₄: space group Fdd2, 66 atoms in the primitive cell, 14.64 Å³ per atom, 4.34 g/cm³", "Neighbours: Sr1 has 9 O at 2.46 to 3.05 Å. Sr2 has 10 O (7 at 2.55 to 2.77 and 3 at 3.19 to 3.28 Å) [1 more O at 3.39 Å]. V has 5 O (2 at 1.64 to 1.65 and 3 at 1.93 to 2.00 Å, the nearest two 109° apart). Se1, Se2 and Se3 have 3 O at 1.69 to 1.86 Å [SeO₃ trigonal pyramid]. O1 has 2 Se at 1.86 Å (123° apart). O2 has 1 Se at 1.76 Å and 1 V at 1.93 Å (Se–O–V 131°). O3 and O8 have 1 Se at 1.75 to 1.76 Å, 1 V at 2.00 Å (Se–O–V 125 to 127°) and 1 Sr at 2.64 to 2.65 Å. O4 has 1 Se at 1.69 Å and 3 Sr (1 at 2.65, 1 at 3.19 and 1 at 3.28 Å). O5 and O11 have 1 Se at 1.72 Å and 3 Sr at 2.55 to 2.77 Å. O6 and O10 have 1 V at 1.64 to 1.65 Å and 1 Sr at 2.46 to 2.59 Å. O7 has 1 Se at 1.70 Å and 4 Sr (1 at 2.56 and 3 at 3.01 to 3.22 Å). O9 has 1 Se at 1.69 Å and 2 Sr at 2.55 Å. The shortest Sr–Se distance is 3.46 Å, Sr–Sr 3.83 Å and Sr–V 3.89 Å.", "DFT ends in this structure both from the starting structure and from a learned potential's guess.", "Formation energy: −1.863 eV per atom, from fcc Sr (space group Fm-3m), bcc V (space group Im-3m), trigonal Se (space group P3_121) and O₂ molecules.", "Magnetism: no moments survive from a start with parallel spins.", "Band gap (vdW-DF-cx): 2.67 eV, direct, at Γ. The conduction bands are as low at the zone-boundary point k = (0.5, 0.5, 0.5), to within 0.01 eV. Here k is in the reciprocal axes of the conventional cell."]}, "run_times": {"this_calculation": ["The learned potential PET-OMat, first guess at the structure, which DFT may not use (66 atoms): 19 s on 4 vCPUs (AMD EPYC).", "VASP, vdW-DF-cx single point, 3 runs (66 atoms): from 15 min to 23 min (both of those: 9 k-points, spin-polarised, light settings) on 32 vCPUs, summing to 57 min.", "The learned potential PET-OMat, finite-difference Hessian to precondition DFT's relaxation, 2 runs (66 atoms): 38 to 40 s each on 4 vCPUs (AMD EPYC).", "VASP, vdW-DF-cx relaxation, 2 runs (66 atoms, 9 k-points): 44 min (7 steps) and 53 min (9 steps) on 32 vCPUs.", "VASP, vdW-DF-cx single point with band energies (66 atoms, 9 k-points, bands at 53 k-points): 49 min on 32 vCPUs (Intel Xeon).", "Together these used 109 vCPU-hours."]}}